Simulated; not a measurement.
{"series": "B on P's site in different crystals", "what_changes": "the host, in order of its band gap", "about": "These values are gathered from the members' own records, and the series may have further members that aren't given here. A pair of members is compared in the methods that have both. The methods disagree on it if two put it in opposite orders, each by more than any stated margin, and it's otherwise too close to tell if one is within that margin. Signs are counted likewise. A percentage is null where the mean size is within the margin. Agreement between methods doesn't show that they're right.", "quantities": [{"quantity": "the donor level, at which it stops being positive, in eV below the conduction-band bottom", "methods_and_checks": ["Each member is one guest atom in a supercell at one k-point, corrected for the cell's size, and usually by a larger cell in r²SCAN, which in narrow gaps has four. With VASP its structures were searched for in PBEsol and relaxed in r²SCAN, with rVV10 where that is named. The hybrids HSE06 and DD-RSH-CAM, in our DFT code, start mainly from those and from each other's, and r²SCAN's levels are set against HSE06's band edges, so the three aren't independent. Spin–orbit coupling is left out. Where an element has several sites, members may be on different ones. A value that isn't settled is left out, and the members' own records have further doubts. On 104 measured levels r²SCAN was 14% of the gap off on average, which passed our mark. It missed on 3d metals on a site and in Ge. On 105 measured levels HSE06 was 13% of the gap off on average, which passed our mark. It missed on 3d metals on a site, on interstitials and in Ge. On 98 measured levels DD-RSH-CAM was 16% of the gap off on average, which passed our mark. It missed on 3d metals on a site, on interstitials, in Ge, on single acceptors, on interstitial hydrogen and on 3d metals. The tests of the method as it's run here weren't blind: the calculation, and our rules for which values count, were refined after results on those cases had been seen, though nothing was fitted to them. In earlier blind tests against measurement, all three passed our mark on hydrogen and missed it on single donors, and r²SCAN passed it on 3d metals and missed it on single acceptors. A level in the gap is never negative, so the tally of signs says nothing here."], "members": [{"member": "In4AsP3 (P-43m)", "note": "None was found in HSE06 and DD-RSH-CAM. None is counted, though there may be one, in r²SCAN+rVV10. It has no larger supercell."}, {"member": "InP (F-43m)", "note": "None is counted, though there may be one, in each method."}, {"member": "GaP (F-43m)", "note": "None is counted, though there may be one, in each method."}, {"member": "Ga3AlP4 (P-43m)", "note": "None was found in HSE06 and DD-RSH-CAM. None is counted, though there may be one, in r²SCAN. It has no larger supercell."}, {"member": "InAlP2 (P-4m2)", "note": "None was found in r²SCAN and HSE06. None is counted, though there may be one, in DD-RSH-CAM."}, {"member": "AlP (F-43m)", "r²SCAN": 2.16, "HSE06": 2.18, "DD-RSH-CAM": 2.23}, {"member": "GaAl3P4 (P-43m)", "note": "None was found in HSE06.", "r²SCAN": 2.23, "DD-RSH-CAM": 2.33}, {"member": "InAl3P4 (P-43m)", "r²SCAN": 2.25, "HSE06": 2.34, "DD-RSH-CAM": 2.38}], "agreement": {"margin": 0.05, "all methods": {"on_each_member's_sign": {"agree": 3, "disagree": 0}, "on_each_pair's_order": {"agree": 2, "disagree": 0, "too_close_to_tell": 1}}, "DD-RSH-CAM against r²SCAN": {"on_each_member's_sign": {"agree": 3, "disagree": 0}, "on_each_pair's_order": {"agree": 2, "disagree": 0, "too_close_to_tell": 1}, "mean_difference": 0.1, "mean_absolute_difference_as_percent_of_the_mean_size": 4.5, "mean_absolute_difference_in_changes_between_members_as_percent_of_their_mean_size": 66.7}, "HSE06 against r²SCAN": {"on_each_member's_sign": {"agree": 2, "disagree": 0}, "on_each_pair's_order": {"agree": 1, "disagree": 0}, "mean_difference": 0.055, "mean_absolute_difference_as_percent_of_the_mean_size": 2.5, "mean_absolute_difference_in_changes_between_members_as_percent_of_their_mean_size": 77.8}}}, {"quantity": "the acceptor level, at which it turns negative, in eV above the valence-band top", "methods_and_checks": ["Each member is one guest atom in a supercell at one k-point, corrected for the cell's size, and usually by a larger cell in r²SCAN, which in narrow gaps has four. With VASP its structures were searched for in PBEsol and relaxed in r²SCAN, with rVV10 where that is named. The hybrids HSE06 and DD-RSH-CAM, in our DFT code, start mainly from those and from each other's, and r²SCAN's levels are set against HSE06's band edges, so the three aren't independent. Spin–orbit coupling is left out. Where an element has several sites, members may be on different ones. A value that isn't settled is left out, and the members' own records have further doubts. On 104 measured levels r²SCAN was 14% of the gap off on average, which passed our mark. It missed on 3d metals on a site and in Ge. On 105 measured levels HSE06 was 13% of the gap off on average, which passed our mark. It missed on 3d metals on a site, on interstitials and in Ge. On 98 measured levels DD-RSH-CAM was 16% of the gap off on average, which passed our mark. It missed on 3d metals on a site, on interstitials, in Ge, on single acceptors, on interstitial hydrogen and on 3d metals. The tests of the method as it's run here weren't blind: the calculation, and our rules for which values count, were refined after results on those cases had been seen, though nothing was fitted to them. In earlier blind tests against measurement, all three passed our mark on hydrogen and missed it on single donors, and r²SCAN passed it on 3d metals and missed it on single acceptors. A level in the gap is never negative, so the tally of signs says nothing here."], "members": [{"member": "In4AsP3 (P-43m)", "note": "It isn't settled in r²SCAN+rVV10. It has no larger supercell.", "HSE06": 0.14, "DD-RSH-CAM": 0.22}, {"member": "InP (F-43m)", "note": "It is probably shallower than is given in r²SCAN+rVV10.", "r²SCAN+rVV10": 0.11, "HSE06": 0.31, "DD-RSH-CAM": 0.4}, {"member": "GaP (F-43m)", "note": "A spread carrier makes it less sure in HSE06 and DD-RSH-CAM. It isn't settled in r²SCAN.", "HSE06": 0.25, "DD-RSH-CAM": 0.35}, {"member": "Ga3AlP4 (P-43m)", "note": "It isn't settled in r²SCAN. It has no larger supercell.", "HSE06": 0.19, "DD-RSH-CAM": 0.32}, {"member": "InAlP2 (P-4m2)", "r²SCAN": 0.51, "HSE06": 0.5, "DD-RSH-CAM": 0.62}, {"member": "AlP (F-43m)", "r²SCAN": 0.78, "HSE06": 0.68, "DD-RSH-CAM": 0.82}, {"member": "GaAl3P4 (P-43m)", "note": "It isn't settled in r²SCAN.", "HSE06": 0.55, "DD-RSH-CAM": 0.68}, {"member": "InAl3P4 (P-43m)", "r²SCAN": 0.71, "HSE06": 0.61, "DD-RSH-CAM": 0.72}], "agreement": {"margin": 0.05, "all methods": {"on_each_member's_sign": {"agree": 8, "disagree": 0}, "on_each_pair's_order": {"agree": 23, "disagree": 0, "too_close_to_tell": 5}}, "DD-RSH-CAM against HSE06": {"on_each_member's_sign": {"agree": 8, "disagree": 0}, "on_each_pair's_order": {"agree": 23, "disagree": 0, "too_close_to_tell": 5}, "mean_difference": 0.112, "mean_absolute_difference_as_percent_of_the_mean_size": 27.9, "mean_absolute_difference_in_changes_between_members_as_percent_of_their_mean_size": 10.3}, "r²SCAN against HSE06": {"on_each_member's_sign": {"agree": 3, "disagree": 0}, "on_each_pair's_order": {"agree": 3, "disagree": 0}, "mean_difference": 0.07, "mean_absolute_difference_as_percent_of_the_mean_size": 11.7, "mean_absolute_difference_in_changes_between_members_as_percent_of_their_mean_size": 50.0}}}, {"quantity": "formation energy from the elements at 0 K, with the Fermi level in mid-gap, in eV", "methods_and_checks": ["The guest comes from its element at 0 K, and any atom that it replaces returns to its own, so no compound limits their chemical potentials. The Fermi level is in the middle of HSE06's gap, and each method has its own lowest charge there. The elements have r²SCAN's structures and magnetic orders in each method, but for weak moments and moves worth under 0.05 eV, and any change that r²SCAN found in a larger supercell is added in each. Unless it's noted otherwise, the r²SCAN and rev-vdW-DF2 values are VASP's, shifted by our DFT code's difference from it on single points in r²SCAN. The HSE06 value comes from the same code and supercells as its levels, with no dispersion forces. The rev-vdW-DF2 value comes from single points in VASP on r²SCAN's structures and spins, at each charge within 0.5 eV of the lowest in r²SCAN. HSE06's and rev-vdW-DF2's formation energies haven't been checked against measurements."], "members": [{"member": "In4AsP3 (P-43m)", "note": "The charge in mid-gap is −1 in r²SCAN+rVV10, −2 in HSE06, −2 in rev-vdW-DF2. It has no larger supercell.", "r²SCAN+rVV10": 3.43, "HSE06": 3.59, "rev-vdW-DF2": 2.98}, {"member": "InP (F-43m)", "r²SCAN+rVV10": 3.38, "HSE06": 3.54, "rev-vdW-DF2": 2.91}, {"member": "GaP (F-43m)", "r²SCAN": 2.43, "HSE06": 2.54, "rev-vdW-DF2": 2.0}, {"member": "Ga3AlP4 (P-43m)", "note": "It has no larger supercell.", "r²SCAN": 2.91, "HSE06": 3.02, "rev-vdW-DF2": 2.45}, {"member": "InAlP2 (P-4m2)", "r²SCAN": 3.27, "HSE06": 3.35, "rev-vdW-DF2": 2.78}, {"member": "AlP (F-43m)", "r²SCAN": 4.04, "HSE06": 4.13, "rev-vdW-DF2": 3.67}, {"member": "GaAl3P4 (P-43m)", "r²SCAN": 3.73, "HSE06": 3.8}, {"member": "InAl3P4 (P-43m)", "note": "The charge in mid-gap is −1 in r²SCAN, −2 in HSE06, −2 in rev-vdW-DF2.", "r²SCAN": 3.71, "HSE06": 3.79, "rev-vdW-DF2": 3.29}], "agreement": {"margin": 0.1, "all methods": {"on_each_member's_sign": {"agree": 8, "disagree": 0}, "on_each_pair's_order": {"agree": 24, "disagree": 0, "too_close_to_tell": 2}}, "rev-vdW-DF2 against HSE06": {"on_each_member's_sign": {"agree": 7, "disagree": 0}, "on_each_pair's_order": {"agree": 20, "disagree": 0, "too_close_to_tell": 1}, "mean_difference": -0.554, "mean_absolute_difference_as_percent_of_the_mean_size": 16.2, "mean_absolute_difference_in_changes_between_members_as_percent_of_their_mean_size": 11.6}, "r²SCAN against HSE06": {"on_each_member's_sign": {"agree": 6, "disagree": 0}, "on_each_pair's_order": {"agree": 14, "disagree": 0, "too_close_to_tell": 1}, "mean_difference": -0.09, "mean_absolute_difference_as_percent_of_the_mean_size": 2.6, "mean_absolute_difference_in_changes_between_members_as_percent_of_their_mean_size": 2.8}, "r²SCAN+rVV10 against HSE06": {"on_each_member's_sign": {"agree": 2, "disagree": 0}, "on_each_pair's_order": {"agree": 0, "disagree": 0, "too_close_to_tell": 1}, "mean_difference": -0.16, "mean_absolute_difference_as_percent_of_the_mean_size": 4.5, "mean_absolute_difference_in_changes_between_members_as_percent_of_their_mean_size": null}}}]}